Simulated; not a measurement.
{"formula": "Sc4TiGa5", "space_group": "P4/mmm", "property": "a calculation that gave no result", "of": {"calculation": "magnetocrystalline anisotropy", "settings": {"functional": "r2SCAN", "self-consistent": false}}, "method": {"name": "magnetocrystalline anisotropy, for the crystal as relaxed in r²SCAN", "program": "dft"}, "notes": ["The remaining notes are on the crystal's structure and ground state.", "r²SCAN can give a metal moments that are too large, or that the real one lacks, and can choose the wrong order."], "caution": "The crystal's structure or ground state is in some doubt; see the notes after the results.", "structure": {"cell": {"a": 3.36, "c": 16.018}, "sites": [["Sc", "2g", 0, 0, 0.1901], ["Sc", "2g", 0, 0, 0.3965], ["Ti", "1a", 0, 0, 0], ["Ga", "1d", 0.5, 0.5, 0.5], ["Ga", "2h", 0.5, 0.5, 0.0864], ["Ga", "2h", 0.5, 0.5, 0.2933]], "relaxed_in": "r²SCAN", "starting_structure": "a calculated one from the Alexandria database"}, "ground_state": {"method": "r²SCAN", "program": "dft", "energy_above_hull_meV_per_atom": 67, "magnetic_order": "antiferromagnetic", "kind_of_order_is_decided_in_this_method": false}, "notes_on_the_results": {"notes": ["The anisotropy is not settled, since the spins' response to spin–orbit coupling could not be solved.", "The remaining notes are on the crystal's structure and ground state.", "The magnetic order is undecided, since the lowest states are too close to rank with confidence."]}, "run_times": {"this_calculation": ["r²SCAN single point with force-theorem magnetic anisotropy, stopped by an error (20 atoms, 162 k-points, spin-polarised): 97 s on 16 vCPUs (AMD EPYC)."]}}